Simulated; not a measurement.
{"title": "Br• breaking the Ge–Ge back bond of (*Ge)(*GeH)₂GeBr, on Ge(110), with one H on each top Ge atom", "sort": "a radical's attack on a back bond", "process": "chemical etching, by neutral molecules or atoms in a vacuum, with no ions, light or solvent", "equation": "(*Ge)(*GeH)₂GeBr + Br(g) → (*GeH)₂GeBr₂ + *Ge•", "notation": "A star marks an atom that is bound to the rest of the solid, a dot a dangling bond, and (g) one molecule or atom in the gas.", "surface": "Ge(110), with one H on each top Ge atom. On the reacting Ge atom, Br took the place of H.", "molecules": ["Br, bromine atom"], "series": [{"series": "A radical breaks one of a surface atom's bonds (the etchant: Br; the surface: Ge(110), with one H on each top Ge atom; the site: 1; the atom's end groups: Br; the atom's bonds to the solid: 3; the atom that the radical attacks: the reacting one; the kind of bond: one to the solid)", "what_changes": "the bond", "here": "to *Ge (a back bond)"}, {"series": "A radical breaks one of a surface atom's bonds (the etchant: Br; the atom's end groups: Br; the atom's bonds to the solid: 3; the atom that the radical attacks: the reacting one; the kind of bond: one to the solid)", "what_changes": "the surface and its site, and where an atom has unlike bonds the one that breaks", "here": "Ge(110), with one H on each top Ge atom; site 1; (*Ge)(*GeH)₂GeBr; bond to *Ge (a back bond)"}, {"series": "A radical breaks one of a surface atom's bonds (the etchant: Br; the surface: Ge(110), with one H on each top Ge atom; the site: 1; the atom's end groups at first: Br; the atom that the radical attacks: the reacting one; the kind of bond: one to the solid; the earlier steps' gas: HBr)", "what_changes": "the number of earlier steps on that atom, and where an atom has unlike bonds the one that breaks", "here": "0, (*Ge)(*GeH)₂GeBr, bond to *Ge (a back bond)"}, {"series": "A radical breaks one of a surface atom's bonds (the etchant: X; the surface: Ge(110), with one H on each top Ge atom; the site: 1; the bond: to *Ge (a back bond); the atom's end groups: X; the atom's bonds to the solid: 3; the atom that the radical attacks: the reacting one)", "what_changes": "the halogen X", "here": "Br"}], "method": {"slab": "The slab was cut from the bulk crystal, with 5 atomic layers and an H-capped back. The lowest layer and its H are held. For this record DFT relaxed all but the 24 held atoms of the slab's 84 (Ge₆₀H₂₃Br), in a periodic cell of 12.00 by 11.31 Å at 90° (1.36 nm²) that is 25 Å high.", "dft": "Plane-wave PAW DFT, with a cutoff of 510 eV (around which the plane waves fade out), a 2×2 mesh of k-points shifted from Γ by 0.5 and 0.5 of a step, Gaussian smearing of 0.01 eV and a dipole correction. Each gas is one molecule in a box, at the same cutoff. Structures were converged on r²SCAN+rVV10's own forces, to 0.03 eV/Å unless a doubt says otherwise, by our optimiser, in which a learned potential only chooses the next point. Each energy is then a single point with a search for lower electronic states, magnetic ones included. The values in HSE06-D3(BJ), rev-vdW-DF2 and RPBE are such single points on r²SCAN+rVV10's structures, and not those methods' own minima or saddles. RPBE has no dispersion term, so can put a state that dispersion binds, as it does a large adsorbed molecule, far too high.", "search": "Paths were searched with the potential PET-MAD (PET-MAD-S 1.6, learned from r²SCAN without spin), with D3(BJ) added. From 1 choice of reacting atoms it relaxed 80 poses with the bonds half made, tried to climb from 1 of them to saddles, and drove the bonds from 26 other starts, and found 0 paths. A path, or another reaction altogether, may exist. Beside those counts, a second search from 21 new starts, with another learned potential, offered DFT no further path. Paths that begin after some other reaction were refused. Products with no other broken bond were also sought from every side of the bond. In a further try DFT led the etchant to the bond along 5 open lines, which PET-MAD had helped to choose. On a line, one of the etchant's atoms was held near points 0.2 Å apart while the rest relaxed roughly, and was then let go. Saddles were sought freely from the humps of any line that ended as asked. Of 5 starts, 1 gave the step's new bonds with no other change, and 4 took the etchant to another atom or bond. On 1 line of the former, the saddle that was found led elsewhere. That gave no whole path that could be used.", "zero_point_terms": "They are harmonic, from the vibrations of 11 atoms at and around the reacting bonds, with all the others held.", "warnings": "The optimiser's points go through the program's interface for dynamics, which can warn of a trajectory's energy whenever the search jumps to an unrelated structure. A real change of electronic state at a given structure shows against its single point, and is then listed as a doubt."}, "known_errors": ["For five abstractions of H from silanes and germane by H or Br atoms in the gas, whose measured activation energies are 0.03 to 0.22 eV, r²SCAN+rVV10 and HSE06-D3(BJ) gave no barrier, and CCSD(T) on r²SCAN+rVV10's paths was 67% too low, so all missed our mark. The highest step of one atom's removal didn't predict the measured activation energies of eight whole etches of Si and SiO₂, and missed our mark. Three of those, all by halogens or their atoms, had a stage for which no path to a stable product was found, and the other five were off by 0.8 eV on average (about 80%).", "In a random 44 steps with a whole barrier, a harder search from another seed moved that by a mean 0.04 eV (3%), and lowered no highest saddle by over 0.05 eV, but in two it found only a barrier 0.3 or 0.5 eV (5 or 48%) higher. Of eight with a partial or stray path, it lowered one by 1.05 eV (75% of those barriers' mean). Of 11 with no barrier, it gave a saddle in one. ", "Energies are electronic ones, extrapolated to no smearing, with no zero-point, thermal or entropy terms and no spin–orbit coupling. They hold for this slab and coverage, and the slab's size wasn't varied for this case.", "So the lack of a path doesn't show that this step is hard."], "doubts": ["Semilocal DFT spreads an unpaired electron too widely, which usually lowers a radical's barriers, and can remove them.", "Spin–orbit coupling is left out. It lowers a free halogen atom more than a bound one, so energies from the gas are too low, slightly for Cl and most for I."], "reacting_bonds": {"mechanism_searched": "The radical binds to the reacting Ge atom, and the bond parts. An attack on the bond's other atom is another step.", "where_the_product's_search_began": "directly", "bonds_to_form": ["Ge49–Br85"], "bonds_to_break": ["Ge49–Ge45"]}, "outcome": "No path for this step was found, so the barrier is unknown. The search ended thus: “The search with the potential found no path.” The product is the lowest that a separate search with the potential found, relaxed by DFT. One line along which DFT led the etchant did end with the step's bonds made and parted, though it gave no saddle that leads there. In r²SCAN+rVV10 its rough points rose by up to 0.06 eV, and its top lay at -0.36 eV from the reactants apart. So from that line's start the barrier is probably no higher than that rise.", "values": [{"quantity": "barrier", "definition": "No path was found.", "eV": null}, {"quantity": "reaction energy", "definition": "The energy of the surface after the step less that of the reactants apart. It's negative where the step releases energy.", "eV": {"r²SCAN+rVV10": -1.19, "HSE06-D3(BJ)": -1.12, "rev-vdW-DF2": -1.25, "RPBE": -0.91}, "agreement": "The slab's 3 methods with dispersion agree on the sign, and span 0.13 eV, or 11% of r²SCAN+rVV10's value. RPBE, without dispersion, has the same sign as r²SCAN+rVV10.", "zero_point_term_to_add_eV": {"r²SCAN+rVV10": 0.01}}], "states": {"about": "All of these are r²SCAN+rVV10's, unless a key names another method. An atom's number is its place in the cell, and a bonded neighbour is any atom within about 1.3 times the sum of the covalent radii, which at a saddle can be a mere contact. Energies count from the surface before the step, with any arriving gas far away. Stiff vibrations are the harmonic ones above 1300 cm⁻¹, of the atoms around the reacting bonds alone. Bader's charges are left out where their basins were doubtful, and on a slab with covalent bonds between like atoms, where their signs can mislead. Löwdin's are on another scale, and are too positive by the electrons that their orbitals miss, as their mean shows. Atoms' moments are Hirshfeld's. A slab's gap and edges are those of the whole thin slab at its k-points, surface states and underside included, so they aren't the material's own. Those points omit Γ, so they can overstate even the slab's gap, and serve only to compare states. The dipole is the whole cell's, and is positive where its positive end is on top.", "in_order": [{"state": "the surface before the step", "is": "a minimum", "lengths_Å": {"Ge49–Ge45": 2.44}, "stiff_vibrations_per_cm": [2051, 2053], "bonded_neighbours_Å": {"Ge45": "Ge49 2.44, Ge37 2.45, Ge39 2.45, Ge28 2.45", "Ge49": "Br84 2.36, Ge57 2.43, Ge55 2.43, Ge45 2.44"}, "loewdin_charges_e": {"Ge45": 0.01, "Ge49": 0.24, "mean of all atoms": 0.03}, "gap_eV": {"r²SCAN+rVV10": 2.11, "HSE06-D3(BJ)": 2.47}, "band_edges_from_the_vacuum_eV": {"r²SCAN+rVV10": {"highest_filled": -5.2, "lowest_empty": -3.09}, "HSE06-D3(BJ)": {"highest_filled": -5.37, "lowest_empty": -2.9}}, "dipole_e_Å": -0.17}, {"state": "the arriving gas", "is": "an atom of Br", "bonded_neighbours_Å": {"Br85": "none"}, "loewdin_charges_e": {"Br85": 0.01, "mean of all atoms": 0.01}, "moments_muB": {"molecule": 1.0, "Br85": 1.0}}, {"state": "the surface after the step", "is": "a minimum", "energy_eV": -1.19, "lengths_Å": {"Ge49–Br85": 2.34, "Ge49–Ge45": 3.84}, "stiff_vibrations_per_cm": [2048, 2048], "bonded_neighbours_Å": {"Ge45": "Ge28 2.44, Ge37 2.45, Ge39 2.45", "Ge49": "Br85 2.34, Br84 2.35, Ge57 2.46, Ge55 2.46", "Br85": "Ge49 2.34"}, "loewdin_charges_e": {"Ge45": 0.0, "Ge49": 0.43, "Br85": -0.21, "mean of all atoms": 0.03}, "moments_muB": {"cell": 1.0, "Ge45": 0.47}, "gap_eV": {"r²SCAN+rVV10": 0.81, "HSE06-D3(BJ)": 1.14}, "band_edges_from_the_vacuum_eV": {"r²SCAN+rVV10": {"highest_filled": -5.35, "lowest_empty": -4.54}, "HSE06-D3(BJ)": {"highest_filled": -5.53, "lowest_empty": -4.39}}, "dipole_e_Å": -0.36}]}, "structures": {"about": "Positions in Å of the reacting groups and the atoms that hold them, with the vacuum along +z. The minima and saddles are r²SCAN+rVV10's. The slab is periodic in its plane, so two bonded atoms may be printed a cell apart.", "the surface before the step": "Ge28 6.00 1.41 11.23; Ge37 3.99 -1.42 13.24; Ge39 8.01 -1.42 13.24; Ge45 6.00 -0.02 13.22; Ge49 6.00 1.50 15.13; Ge55 3.97 2.84 15.19; Ge57 8.03 2.84 15.18; Br84 6.00 0.23 17.12", "the surface after the step": "Ge28 6.00 1.40 11.23; Ge37 4.01 -1.42 13.25; Ge39 7.99 -1.42 13.25; Ge45 6.00 0.01 13.23; Ge49 6.00 2.38 16.26; Ge55 3.83 3.02 15.28; Ge57 8.17 3.02 15.29; Br84 6.00 0.11 16.84; Br85 6.00 3.46 18.34"}, "run_times": ["r²SCAN+rVV10 relaxation, with the learned potential PET-MAD choosing the steps, 7 runs (84 to 85 atoms): 66 to 1,068 s each on 16 vCPUs (AMD EPYC, Intel Xeon).", "r²SCAN+rVV10 single point, with a search for lower electronic states, 7 runs (84 to 85 atoms): 147 to 624 s each on 16 vCPUs (Intel Xeon, Intel Xeon 6975P-C).", "search for the step's paths with the learned potential PET-MAD and D3(BJ), 2 runs (85 atoms): 1,011 to 1,688 s each on 16 vCPUs (Intel Xeon).", "starts for a second search with the learned potential PET-MAD and D3(BJ), 2 runs (85 atoms): 171 to 179 s each on 8 vCPUs (AMD EPYC).", "searches for saddles and their ends with a learned potential, and not DFT, 2 runs (85 atoms): 104 to 134 s each on one shared H100.", "search for the lowest product with the learned potential PET-MAD and D3(BJ), 2 runs (85 atoms): 117 to 124 s each on 16 vCPUs (Intel Xeon).", "r²SCAN+rVV10 relaxation of a molecule in the DFT code, with the learned potential PET-MAD choosing the steps (1 atoms): 67 s on 8 vCPUs (AMD EPYC).", "r²SCAN+rVV10 single point of a molecule in the DFT code, with a search for lower electronic states (1 atoms): 63 s on 8 vCPUs (AMD EPYC).", "rev-vdW-DF2 single point of a molecule in the DFT code, with a search for lower electronic states (1 atoms): 55 s on 8 vCPUs (AMD EPYC).", "RPBE single point of a molecule in the DFT code, with a search for lower electronic states (1 atoms): 26 s on 8 vCPUs (AMD EPYC).", "HSE06-D3(BJ) single point of a molecule in the DFT code, with a search for lower electronic states (1 atoms): 24 s on 8 vCPUs (AMD EPYC).", "rev-vdW-DF2 single point, with a search for lower electronic states, 3 runs (84 to 85 atoms): 90 to 204 s each on 16 vCPUs (AMD EPYC, Intel Xeon).", "RPBE single point, with a search for lower electronic states, 3 runs (84 to 85 atoms): 192 to 316 s each on 16 vCPUs (Intel Xeon, Intel Xeon 6975P-C).", "HSE06-D3(BJ) single point, with a search for lower electronic states, 3 runs (84 to 85 atoms): 21 to 30 s each on one H100.", "r²SCAN+rVV10 force constants by finite differences in the DFT code, 4 runs (84 to 85 atoms): 817 to 3,475 s each on 16 vCPUs (AMD EPYC, Intel Xeon, Intel Xeon 6975P-C).", "r²SCAN+rVV10 force constants by finite differences in the DFT code (1 atoms): 67 s on 8 vCPUs (AMD EPYC).", "search for open lines to the bond with the learned potential PET-MAD and D3(BJ) (85 atoms): 439 s on 16 vCPUs (Intel Xeon).", "r²SCAN+rVV10 search for a direct attack in the DFT code, with the learned potential PET-MAD choosing the steps, 5 runs (85 atoms): 1,565 to 5,809 s each on 16 vCPUs (AMD EPYC, Intel Xeon).", "search for an intact product with the learned potential PET-MAD and D3(BJ) (85 atoms): 209 s on 16 vCPUs (AMD EPYC)."]}